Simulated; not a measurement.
{"formula": "Sr4N2Se", "space_group": "Cmcm", "property": "band gap", "method": {"name": "HSE06, without phonons or spin–orbit coupling, but for the values that name the coupling", "program": "dft", "known_error": "In our tests on 150 semiconductors to which it gave 1 to 4 eV, HSE06 missed the measured gap by 0.3 eV on average, and was up to about 1 eV too narrow in ionic ones."}, "notes": ["Coordinates of k are in the reciprocal axes of the conventional cell."], "structure": {"cell": {"a": 3.988, "b": 13.075, "c": 12.942}, "sites": [["Sr", "4a", 0, 0, 0], ["Sr", "4c", 0, 0.4362, 0.25], ["Sr", "8f", 0, 0.2651, 0.6028], ["N", "8f", 0, 0.3615, 0.0676], ["Se", "4c", 0, 0.1081, 0.25]], "relaxed_in": "r²SCAN", "starting_structure": "a calculated one from the Alexandria database"}, "values": {"band_gap_eV": 1.19, "gap_type": "indirect", "valence_top_at": "zone-boundary point k = (0, 1, 0)", "conduction_bottom_at": "Γ", "least_direct_gap_eV": 1.46, "least_direct_gap_at": "Γ", "band_gap_with_spin_orbit_eV": 1.19}, "ground_state": {"method": "r²SCAN", "program": "dft", "energy_above_hull_meV_per_atom": 29, "band_gap_eV": 0.74, "magnetic_order": "none"}, "notes_on_the_results": {"notes": ["Spin–orbit coupling doesn't change the gap in r²SCAN on this structure, and so is taken not to change HSE06's."]}, "run_times": {"this_property": ["HSE06 single point with band energies (14 atoms, 81 k-points, bands at 3 k-points): 2.0 min on 16 vCPUs (AMD EPYC).", "r²SCAN+SOC single point with band energies (14 atoms, 81 k-points, with a search for the band edges): 2.5 min on 16 vCPUs (AMD EPYC).", "Together these used 72 vCPU-minutes.", "Of these, the runs added for a study of the band edges with spin–orbit coupling used 40 vCPU-minutes."]}}